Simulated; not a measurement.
{"formula": "CuRuO3", "space_group": "Im-3", "property": "magnetic ordering temperature, exchange couplings and magnons", "method": {"name": "r²SCAN linear response, with a classical Monte Carlo", "program": "The DFT code and UppASD 6.0.2"}, "notes": ["These values belong to the calculated collinear order, which may well not be the real one, and another order would have others.", "The spins are turned slightly, with all the electrons free to relax, and the energy is mapped on E = −Σ J e·e over pairs of unit vectors, so a positive J favours parallel spins.", "The response leaves out the U with which the crystal was relaxed.", "The Curie–Weiss temperature is much rougher than an ordering temperature, and can have the wrong sign where couplings compete.", "A coupling's neighbours are the number of such pairs that an atom of its first site has, on average.", "An element's sites are numbered as they come in the structure.", "The remaining notes are on the crystal's structure and ground state.", "r²SCAN+U can choose the wrong magnetic order, or give one to a crystal that really has none."], "caution": "Some of these results are doubtful; see the notes after them.", "values": {"curie_temperature_K": 304, "mean_field_temperature_K": 489, "curie_weiss_temperature_K": 155, "model_keeps_the_order": true, "magnon_bandwidth_meV": 401, "mean_spins_with_what_they_induce_μB": {"Cu2": 0.52, "Ru": 1.89}, "chief_couplings": [{"pair": "Cu2–Ru", "distance_Å": 3.2, "neighbours": 8, "spins": "opposed", "J_meV": -11.3}, {"pair": "Cu2–Ru", "distance_Å": 6.13, "neighbours": 16, "spins": "opposed", "J_meV": 0.24}, {"pair": "Cu2–Ru", "distance_Å": 6.13, "neighbours": 8, "spins": "opposed", "J_meV": -0.14}, {"pair": "Cu2–Cu2", "distance_Å": 3.69, "neighbours": 4, "spins": "parallel", "J_meV": -0.7}, {"pair": "Cu2–Cu2", "distance_Å": 7.39, "neighbours": 2, "spins": "parallel", "J_meV": 3.2}, {"pair": "Cu2–Cu2", "distance_Å": 7.39, "neighbours": 4, "spins": "parallel", "J_meV": 0.0}, {"pair": "Ru–Ru", "distance_Å": 3.69, "neighbours": 6, "spins": "parallel", "J_meV": 23.8}, {"pair": "Ru–Ru", "distance_Å": 5.22, "neighbours": 6, "spins": "parallel", "J_meV": -4.0}, {"pair": "Ru–Ru", "distance_Å": 5.22, "neighbours": 6, "spins": "parallel", "J_meV": -0.8}, {"pair": "Ru–Ru", "distance_Å": 6.4, "neighbours": 6, "spins": "parallel", "J_meV": -2.7}, {"pair": "Ru–Ru", "distance_Å": 6.4, "neighbours": 2, "spins": "parallel", "J_meV": 0.5}, {"pair": "Ru–Ru", "distance_Å": 7.39, "neighbours": 6, "spins": "parallel", "J_meV": -4.5}]}, "structure": {"cell": {"a": 7.389}, "sites": [["Cu", "2a", 0, 0, 0], ["Cu", "6b", 0, 0.5, 0.5], ["Ru", "8c", 0.25, 0.25, 0.25], ["O", "24g", 0, 0.1769, 0.3094]], "relaxed_in": "r²SCAN+U (U = 3 eV on Cu)", "starting_structure": "a calculated one from the Open Quantum Materials Database"}, "ground_state": {"method": "r²SCAN+U", "program": "dft", "energy_above_hull_meV_per_atom": 89, "magnetic_order": "ferrimagnetic"}, "notes_on_the_results": {"notes": ["An oxide or a halide without a gap is often a false metal, whose couplings can be far from the real crystal's.", "In this calculation it is a metal. The moments on Cu1 (0.16 μB) and O (0.15 μB) count as induced, and not as spins. Induced moments are by Hirshfeld's partitioning.", "All of one atom's couplings add up to: Cu2 +97.3, Ru +143 meV. In such a sum each counts as positive where it favours this order. The model fades them out between 12 and 24 Å, and each sum is of the faded ones, though the chief couplings are given whole. In the model, parallel spins lie 74 meV per spin above this order, with the structure held.", "In the model this order is stable against every small turn, so no spiral, canting or other order lies lower.", "Pairs with the small moments of Cu2 carry 42% of the couplings. Such moments change their size as they turn, which the model leaves out, so the temperatures are rough. Couplings that oppose this order cancel 30% of those that favour it. The Monte Carlo's figure is sensitive to errors in that share. In a ferrimagnet the Curie–Weiss temperature describes only the susceptibility far above the transition, and says little about the transition itself.", "The magnons are from linear spin-wave theory without anisotropy, and the stiffness D of ħω = Dq² is 237 meV Å². That is an exchange stiffness A of 2.8 pJ/m. But the long waves depend too much on distant couplings for that to be given as a value. The higher magnons would be broadened by the electrons' spin flips.", "The response is on a k-mesh of 512 points, with a smearing of 0.1 eV.", "A metal's distant couplings converge slowly. In our test on 142 metals of up to 16 atoms, by the force theorem, a k-mesh 1.5 times as fine, with the couplings faded out by 36 Å, changed the mean-field temperature by a median 1%. It changed those stiffnesses and magnon speeds that we would give as values by a median 3%, and one in ten by over 14%, and it reversed the order's stability against small turns in 9 of the metals.", "The remaining notes are on the crystal's structure and ground state.", "The crystal comes out as a metal with its U, which suits insulators: a U favours moments, and an order of charges or orbitals that would open a gap can be missed.", "The ground state leaves out spin–orbit coupling, which is strong on Ru, and can change or remove the moments, and with them the order and any gap."]}, "run_times": {"this_property": ["r²SCAN single point (20 atoms, 5×5×5 k-mesh, spin-polarised, light settings): 22 s on 4 vCPUs (AMD EPYC).", "r²SCAN single point with exchange couplings (20 atoms, 8×8×8 k-mesh, spin-polarised): 19 min on 8 vCPUs (Intel Xeon).", "UppASD, classical Heisenberg Monte Carlo temperature scan with the model's ground state and spin waves (7 spins and 6,969 couplings per cell, supercells of some thousands of spins): 6.2 min on 4 vCPUs (AMD EPYC).", "Together these used 3.0 vCPU-hours."]}}